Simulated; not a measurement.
{"formula": "CaSc3(BO3)4", "space_group": "R32", "property": "electric field gradients and quadrupole couplings", "method": {"name": "r²SCAN", "program": "dft", "known_error": "In our tests on 74 crystals, none a known magnet or with a U, 83 quadrupole couplings lay typically 10% from the measured ones, but small ones can be far off, and in four salts with nearly degenerate d orbitals Fe's Mössbauer splittings were mostly 1.6 to 3 times too large."}, "notes": ["The gradients are for atoms at rest. Vzz is the tensor's principal value of largest size. A coupling is the size of eQVzz/h, for the isotope's tabulated quadrupole moment Q (Stone, IAEA, INDC(NDS)-0833, 2021). A site's number counts its element's sites in the structure's order.", "The gradients are those of the magnetic state, whose order, uneven filling of the orbitals or slight distortion can give a site a gradient or an asymmetry that the structure's symmetry forbids. Where it makes a site's atoms differ, the largest is given. An NQR line leaves out the hyperfine field of that order, which would split it.", "The remaining notes are on the crystal's structure and ground state.", "Without a U, r²SCAN can turn an insulating oxide or halide with moments into a metal.", "r²SCAN can give a metal moments that are too large, or that the real one lacks, and can choose the wrong order."], "caution": "Some of these results are doubtful; see the notes after them.", "values": {"sites": {"Ca": {"Vzz_1e21_V_per_m2": -1.13, "asymmetry": 0.0, "isotope": "43Ca", "quadrupole_coupling_size_MHz": 1.12, "highest_NQR_line_MHz": 0.239}, "Sc": {"Vzz_1e21_V_per_m2": -1.94, "asymmetry": 0.52, "isotope": "45Sc", "quadrupole_coupling_size_MHz": 10.3, "highest_NQR_line_MHz": 2.15}, "B1": {"Vzz_1e21_V_per_m2": 2.83, "asymmetry": 0.0, "Vzz_axis": "along c", "isotope": "11B", "quadrupole_coupling_size_MHz": 2.78, "highest_NQR_line_MHz": 1.39}, "B2": {"Vzz_1e21_V_per_m2": 2.75, "asymmetry": 0.1, "Vzz_axis": "at 89° to its shortest bond (to O)", "isotope": "11B", "quadrupole_coupling_size_MHz": 2.7, "highest_NQR_line_MHz": 1.35}, "O1": {"Vzz_1e21_V_per_m2": 4.38, "asymmetry": 0.61, "isotope": "17O", "quadrupole_coupling_size_MHz": 2.71, "highest_NQR_line_MHz": 0.766}, "O2": {"Vzz_1e21_V_per_m2": 4.6, "asymmetry": 0.73, "isotope": "17O", "quadrupole_coupling_size_MHz": 2.85, "highest_NQR_line_MHz": 0.787}, "O3": {"Vzz_1e21_V_per_m2": 3.98, "asymmetry": 0.36, "isotope": "17O", "quadrupole_coupling_size_MHz": 2.46, "highest_NQR_line_MHz": 0.721}}}, "structure": {"cell": {"a": 9.787, "c": 7.964}, "sites": [["Ca", "3a", 0, 0, 0], ["Sc", "9d", 0.5478, 0, 0], ["B", "3b", 0, 0, 0.5], ["B", "9e", 0.4501, 0, 0.5], ["O", "9e", 0.5906, 0, 0.5], ["O", "9e", 0.86, 0, 0.5], ["O", "18f", 0.0199, 0.2119, 0.1825]], "relaxed_in": "r²SCAN", "starting_structure": "a calculated one from the Alexandria database"}, "ground_state": {"method": "r²SCAN", "program": "dft", "energy_above_hull_meV_per_atom": 54, "magnetic_order": "ferromagnetic", "kind_of_order_is_decided_in_this_method": false}, "notes_on_the_results": {"notes": ["By Löwdin's projections, B1's p orbital along the axis of Vzz holds 0.50 electrons, and the two across it 0.64 each on average; B2's p orbital along the axis of Vzz holds 0.52 electrons, and the two across it 0.64 each on average. These counts move charge from anions to cations, so they compare only between sites with like neighbours, and to about 0.03 electron. In our tests an imbalance of under 0.2 electron followed the gradient poorly.", "At Ca, Sc, O1, O2 and O3, a coarser mesh of k-points may change the gradient by up to a quarter, or by 0.04 × 10²¹ V/m² where it is small.", "The remaining notes are on the crystal's structure and ground state.", "The magnetic order is undecided, since no order with opposed spins was tried.", "The ground state's Fermi level lies about 0.2 eV below a gap of about 5.0 eV, with 1 hole between them for every 20 atoms. A functional without exact exchange, or a high symmetry, can spread out a carrier that the real crystal traps."]}, "run_times": {"this_property": ["r²SCAN single point with electric field gradients, 2 runs (20 atoms, spin-polarised): 42 s (448 k-points) and 67 s (10×10×10 k-mesh) on 16 vCPUs (AMD EPYC).", "r²SCAN single point (20 atoms, 448 k-points, spin-polarised): 48 s on 16 vCPUs (AMD EPYC).", "Together these used 42 vCPU-minutes."]}}